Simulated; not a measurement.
{"formula": "Co4Nb2O9", "space_group": "P-3c1", "property": "the electronic and static permittivities, Born charges and optical vibrations at Γ", "method": {"name": "the dielectric response, starting from the crystal as relaxed in r²SCAN+rVV10", "program": "our DFT code", "run_in": "r²SCAN+rVV10, with PBEsol+U's ε∞", "by_quantity": ["birefringence: PBEsol+U, on the structure from r²SCAN+rVV10, of the electrons alone, at long wavelengths; in size", "electronic permittivity: PBEsol+U, on the structure from r²SCAN+rVV10", "refractive index: PBEsol+U, on the structure from r²SCAN+rVV10, of the electrons alone, at long wavelengths"], "in_general": "Perturbation theory gives the electronic permittivity and, except in most magnets, the Born charges. Where it can't take the ground state's functional, another stands in. Harmonic vibrations give the ions' part. Against measurements, r²SCAN's electronic permittivity was typically 5% off (HSE06's 2%), at worst 31% high or 66% low, and the top frequency 3%. Across 120 crystals, r²SCAN's static permittivity was typically 4% off below 20, and 21% above. Our DFT code gives the electrons' response and force constants. A repeat uses VASP. Our own scripts take slopes where runs give only forces or Berry phases, impose symmetry and sum rules, find the modes, and apply Gonze and Lee's formulas."}, "caution": "Some of these results are doubtful; see the notes after them.", "values": {"electronic_permittivity": "6.28 (in PBEsol+U, on the structure from r²SCAN+rVV10)", "static_permittivity": 21.6, "refractive_index": "2.507 (in PBEsol+U, on the structure from r²SCAN+rVV10)", "birefringence": "0.112 (in PBEsol+U, on the structure from r²SCAN+rVV10)", "lowest_optical_vibration_at_Γ_in_cm⁻¹": "48 (in r²SCAN+rVV10)", "highest_vibration_at_Γ_without_the_longitudinal_shift_in_cm⁻¹": "759 (in r²SCAN+rVV10)", "highest_vibration_at_Γ_with_the_longitudinal_shift_in_cm⁻¹": 759}, "structure": {"cell": {"a": 5.123, "c": 14.053}, "sites": [["Co", "4d", "1/3", "2/3", 0.015], ["Co", "4d", "1/3", "2/3", 0.3083], ["Nb", "4c", 0, 0, 0.1419], ["O", "6f", 0.2923, 0, 0.25], ["O", "12g", 0.0216, 0.3449, 0.9165]], "relaxed_in": "r²SCAN+rVV10", "starting_structure": "a measured one from the Crystallography Open Database"}, "notes_on_the_results": {"notes": ["Our DFT code calculated the vibrations at Γ and the Born charges in r²SCAN+rVV10, from the forces and the Berry phases with atoms moved, for the relaxed crystal, in its magnetic order and averaged over that order's domains. Perturbation theory here doesn't take that functional with spin, so the electronic permittivity is PBEsol+U's, on the same structure. HSE06 gave no electronic permittivity. One of its runs stopped before its end. So PBEsol stood in, with a U of 3.32 eV on Co. In our tests PBEsol+U's value was 8 to 34% above HSE06's in seven magnets, so it doesn't compare well with another crystal's in HSE06.", "Electronic permittivity ε∞, with the ions held: 6.47 in the plane of a and b and 5.91 along c, with a mean of 6.28. Well below the gap and above the vibrations, the mean gives a refractive index of 2.507, and the birefringence is 0.112, with the lower index for a field along c.", "Born charges in e, as means over directions: Co1 +2.54, Co2 +2.12, Nb +6.64, O1 −2.51 (principal values −3.15, −2.82 and −1.55), O2 −2.51 (principal values −4.22, −1.95 and −1.37).", "Static permittivity, with the ions free and the cell held: 21.8 in the plane of a and b and 21.2 along c, with a mean of 21.6. Of the 15.3 that the ions add to the mean, 3.40 comes from the vibration at 253 cm⁻¹ (kinetic energy 75% O and 22% Nb), 2.17 from that at 48 cm⁻¹ (45% Nb, 36% Co and 19% O) and 1.56 from that at 259 cm⁻¹ (67% O and 28% Co). The polar vibrations' mean frequency, weighted by what each adds and taken over inverse squares, is 118 cm⁻¹.", "Optical vibrations at Γ, without the longitudinal shift, run from 48 to 759 cm⁻¹, and number 87. The lowest one's kinetic energy is 45% Nb, 36% Co and 19% O, and the highest one's 95% O. With the field that a long polar wave brings, the polar vibrations reach 748 cm⁻¹ at most, so the highest frequency is still the 759 of one that isn't polar.", "For comparison, the crystal was relaxed again and calculated wholly in PBEsol, with a U of 3.32 eV on Co, without dispersion forces. Its volume there is 1.1% larger. That gives a mean electronic permittivity of 6.14 and a static one of 20.6, with the lowest vibration at 49 cm⁻¹."], "on_the_method": {"caveats": ["Our DFT code calculated the vibrations at Γ and the Born charges in r²SCAN+rVV10, from the forces and the Berry phases with atoms moved, for the relaxed crystal, in its magnetic order and averaged over that order's domains. Perturbation theory here doesn't take that functional with spin, so the electronic permittivity is PBEsol+U's, on the same structure. HSE06 gave no electronic permittivity. One of its runs stopped before its end. So PBEsol stood in, with a U of 3.32 eV on Co. In our tests PBEsol+U's value was 8 to 34% above HSE06's in seven magnets, so it doesn't compare well with another crystal's in HSE06."]}}, "run_times": {"this_calculation": ["Our DFT code, r²SCAN+rVV10 finite-difference Γ-point phonons with their ground state (60 atoms, 36 k-points, spin-polarised): 15 h on 16 vCPUs (Intel Xeon).", "Our DFT code, r²SCAN+rVV10 single point with Berry-phase polarisation, 46 runs (60 atoms, 120 k-points, spin-polarised): 14 to 87 min each on 32 vCPUs, summing to 28 h.", "Our DFT code, r²SCAN+rVV10 single point with Berry-phase polarisation, with its SCF unconverged, 5 runs (60 atoms, 120 k-points, spin-polarised): 16 to 48 min each on 32 vCPUs, summing to 2.4 h.", "Our DFT code, HSE06 single point (60 atoms, 16 k-points, spin-polarised): 3.1 min on 16 vCPUs (AMD EPYC).", "Our DFT code, HSE06 DFPT permittivity and Born charges with their ground state, unfinished (60 atoms, 16 k-points, spin-polarised): 20 h on 32 vCPUs (Intel Xeon).", "Our DFT code, PBEsol+U single point, 4 runs (60 atoms, spin-polarised): from 11 s (16 k-points) to 42 s (60 k-points) on 16 vCPUs, summing to 1.7 min.", "Our DFT code, PBEsol+U search for the lowest filling of the orbitals (60 atoms, 6 k-points, spin-polarised, light settings): 98 s on 16 vCPUs (AMD EPYC).", "Our DFT code, PBEsol+U single point with band energies, 6 runs (60 atoms, 60 k-points, spin-polarised): from 41 s (bands at 15 k-points) to 3.3 min (bands at 56 k-points) on 16 vCPUs, summing to 8.1 min.", "Our DFT code, PBEsol+U DFPT permittivity and Born charges with their ground state (60 atoms, 24 k-points, 64-point k-mesh for the field's response in a reduced basis, spin-polarised): 13 min on 32 vCPUs (AMD EPYC).", "Our DFT code, PBEsol+U relaxation (60 atoms, 16 k-points, spin-polarised, 6 steps): 27 s on 16 vCPUs (AMD EPYC).", "Our DFT code, PBEsol+U DFPT Γ-point phonons, permittivity and Born charges with their ground state (60 atoms, 24 k-points, 64-point k-mesh for the field's response in a reduced basis, spin-polarised): 4.0 h on 32 vCPUs (AMD EPYC).", "Together these used 1981 vCPU-hours."]}}